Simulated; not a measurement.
{"formula": "Cu7AgAu4", "space_group": "C2/m", "property": "optical response and colour of a metal", "method": {"name": "r²SCAN", "program": "dft", "known_error": "In our tests on 21 metals, its reflectance near 633 nm missed the measured one by 4 percentage points in the median, but by 19 to 28 in copper, TiN and AuAl₂, and in an earlier test by 38 in VN."}, "notes": ["The spectrum is that of independent particles, without local fields or spin–orbit coupling. The free electrons' damping isn't calculated, but taken as 0.1 eV. The transitions between bands are smeared by 0.1 eV, and their lifetimes, which would smooth peaks and dips, are left out.", "A reflectance is a flat surface's at normal incidence, and the colour is that of its mirror reflection in daylight. They and ε are means over polarisations. The film is free-standing and has that mean ε, and the sunlight is AM1.5G. The sphere is far smaller than the wavelength, and a value for a range is a mean over photon energy.", "r²SCAN puts the filled d bands of Cu and Au too high, so any transitions from them begin too low, in a true metal by some tenths of an eV.", "The lowest plasmon is taken as the first energy at which ε₁ rises through zero with an ε₂ under 2, or under 5 if that zero is sharp."], "structure": {"cell": {"a": 16.986, "b": 3.918, "c": 5.382, "beta": 103.94}, "sites": [["Cu", "2a", 0, 0, 0], ["Cu", "4i", 0.2325, 0, 0.8411], ["Cu", "4i", 0.2989, 0, 0.4738], ["Cu", "4i", 0.4412, 0, 0.7251], ["Ag", "2c", 0, 0, 0.5], ["Au", "4i", 0.1544, 0, 0.2048], ["Au", "4i", 0.3984, 0, 0.1862]], "relaxed_in": "r²SCAN", "starting_structure": "a calculated one from the Alexandria database"}, "values": {"unscreened_plasma_energy_of_free_electrons_eV": 6.43, "least_unscreened_plasma_energy_over_polarisations_eV": 5.94, "polarisation_of_plasmon_and_onset": "in the direction in which the crystal conducts best", "lowest_plasmon_eV": null, "interband_onset_eV": null, "reflectance_percent": {"450 nm": 55, "550 nm": 65, "633 nm": 71, "650 nm": 73}, "permittivity_at_633_nm": {"ε1": -12, "ε2": 10}, "interband_ε2": {"0.5 eV": 114, "0.75 eV": 56, "1 eV": 30, "1.25 eV": 20, "1.5 eV": 11, "2 eV": 9.8, "3 eV": 8.2, "5 eV": 4.4}, "plasmonic_quality_−ε1/ε2_at_633_nm": 1.1, "colour_CIELAB": {"L*": 84, "a*": 2, "b*": 8, "C*": 9}, "sunlight_absorbed_by_an_opaque_piece_percent": 24, "daylight_through_a_10_nm_film_percent": 36, "width_of_hyperbolic_range_eV": 0.0, "absorption_of_a_small_sphere_in_water_um2_per_um3": {"400 to 700 nm": 25, "700 to 1350 nm": 2.5}, "mean_interband_ε2_from_800_to_2500_nm": 40}, "ground_state": {"method": "r²SCAN", "program": "dft", "energy_above_hull_meV_per_atom": 90, "magnetic_order": "none"}, "notes_on_the_results": {"notes": ["The free electrons' plasma energy is 6.43 eV (6.9 nearly perpendicular to the bc plane, 6.5 at 5° from c and 5.9 along b). The plasmon is given for light polarised in the direction in which the crystal conducts best. That polarisation's ε₁ first rises through zero at 7.50 eV, but with an ε₂ of 2.9 that is too damped to count as a plasmon. With such a loss a zero counts only if its width is under a fifth of its energy, and this one's width is more than that energy. That polarisation has no plasmon up to 22 eV.", "For light polarised in the direction in which the crystal conducts best, the ε₂ of the transitions between bands is already over 1 at 0.3 eV, the lowest energy that is looked at, so no onset is given.", "At 633 nm, depending on the polarisation, the reflectance runs from 69 to 73%, a contrast of 4 points.", "The absorption of a small sphere of it in water has no strong, clear peak between 0.5 and 5 eV, but rises to 100 μm² per μm³ by 5 eV. The sphere's plasmon needs ε₁ near −3.5 and a small ε₂.", "From 7.47 eV to 7.89 eV, ε₁ is negative for one polarisation and positive for another. But to count as hyperbolic it has to be larger in size than ε₂ in both, and no such range is 0.05 eV wide. Within that stretch it comes nearest at 7.63 eV, where ε is −0.07 + 3.1i at 33° from c and 0.07 + 2.8i along b."]}, "run_times": {"this_property": ["r²SCAN single point with independent-particle optics (12 atoms, 384 k-points, 170 bands, k·p interpolation between the k-points): 94 s on 16 vCPUs (Intel Xeon)."]}}